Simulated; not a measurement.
{"formula": "Ag15AuIn4", "space_group": "P4/mmm", "property": "Bader charges", "method": {"name": "r²SCAN, with Bader's analysis of the density", "program": "our DFT code", "known_error": "In our tests on over 100 crystals, our DFT code's and VASP's mean charges of an element differed by 0.01 e in the median, and by about 0.3 e at most, in perchlorates, where our DFT code's match a calculation with all the electrons."}, "notes": ["Sites are numbered by element in the order of the structure's list, and are given only where an element's atoms differ by 0.05 e or more.", "A Bader charge is not an oxidation state: in a salt it's usually smaller, and in an alloy it also counts how the atoms share the space.", "Our own script averages the atoms' charges, and gives any maximum of the density on a bond between two like atoms of a non-metal or metalloid to those atoms.", "Electrons between the atoms, as in an electride, count as an atom's unless the density has a maximum there.", "The values leave out spin–orbit coupling."], "structure": {"cell": {"a": 4.174, "c": 20.84}, "sites": [["Ag", "1a", 0, 0, 0], ["Ag", "2e", 0, 0.5, 0.5], ["Ag", "2g", 0, 0, 0.1972], ["Ag", "2g", 0, 0, 0.3988], ["Ag", "4i", 0, 0.5, 0.0965], ["Ag", "4i", 0, 0.5, 0.2976], ["Au", "1c", 0.5, 0.5, 0], ["In", "2h", 0.5, 0.5, 0.1959], ["In", "2h", 0.5, 0.5, 0.3987]], "relaxed_in": "r²SCAN", "starting_structure": "a calculated one from the Alexandria database"}, "values": {"mean_charges_e": {"Ag": -0.09, "Au": -0.38, "In": 0.44}, "charges_of_unlike_sites_e": {"Ag1": 0.1, "Ag2": -0.14, "Ag3": -0.14, "Ag4": -0.15, "Ag5": -0.01, "Ag6": -0.14}, "mean_basin_volumes_Å3": {"Ag": 18.0, "Au": 20.2, "In": 18.4}}, "ground_state": {"method": "r²SCAN", "program": "our DFT code", "energy_above_hull_meV_per_atom": 27, "magnetic_order": "none"}, "run_times": {"this_property": ["Our DFT code, r²SCAN single point with Bader charges (20 atoms, 576 k-points): 36 s on 16 vCPUs (Intel Xeon)."]}}